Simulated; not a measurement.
{"formula": "AlVO4", "space_group": "I-4", "property": "spin–orbit splittings at the band edges", "method": {"name": "r²SCAN with spin–orbit coupling", "program": "dft", "known_error": "In our tests on 11 semiconductors with no atom heavier than tellurium, r²SCAN's split-off energies were typically 5% under the measured ones (in Carrier and Wei, arXiv:cond-mat/0403409), while its gaps are usually too narrow, and its spin splittings have had only one test against measurement (Sakano et al., arXiv:1205.3005)."}, "notes": ["The bands, and so the gap, were made self-consistent with spin–orbit coupling, with no atom moved.", "Coordinates of k are in the reciprocal axes of the conventional cell.", "The remaining notes are on the crystal's structure and ground state.", "In our tests on thirteen oxides of pentavalent V, the gap in r²SCAN was from 13% narrower than the measured one to 30% wider, and more often wider."], "caution": "The crystal's structure or ground state is in some doubt; see the notes after the results.", "structure": {"cell": {"a": 5.547, "c": 7.937}, "sites": [["Al", "2a", 0, 0, 0], ["V", "2c", 0, 0.5, 0.25], ["O", "8g", 0.0439, 0.2536, 0.1267]], "relaxed_in": "r²SCAN", "starting_structure": "a calculated one from the Alexandria database"}, "values": {"r²SCAN_gap_without_the_coupling_eV": 3.83, "r²SCAN_gap_with_the_coupling_eV": 3.82, "valence_top_at": "Γ", "conduction_bottom_at": "zone-boundary point k = (0, 0, 1)", "valence_spin_splitting_meV": 0, "valence_spin_splitting_coefficient_α_eV_Å": "under 0.05", "conduction_spin_splitting_meV": 0, "conduction_spin_splitting_coefficient_α_eV_Å": "under 0.05"}, "ground_state": {"method": "r²SCAN", "program": "dft", "energy_above_hull_meV_per_atom": 40, "magnetic_order": "none"}, "notes_on_the_results": {"notes": ["Without the coupling, the valence edge at Γ has three levels within 79 meV. With it, the second pair of levels there lies 11 meV lower than the first, and the third 85 meV lower. The closest fit to one threefold level has a split-off energy of 17 meV. That doesn't count as a value, since unrelated levels can fit so small an energy by chance.", "Without the coupling, the conduction edge isn't a threefold level that lies clear of the other bands, so it gets no split-off energy.", "Spins at the valence edge: the band's two branches lie within 1 meV of each other. Near Γ they have no splitting that is linear in k, or one with a coefficient under 0.05 eV Å. The fit gives about 0.006, which is too small to be resolved here.", "Spins at the conduction edge: the band's two branches lie within 1 meV of each other. Near the zone-boundary point k = (0, 0, 1) they have no splitting that is linear in k, or one with a coefficient under 0.05 eV Å. The fit gives about 0.032, which is too small to be resolved here.", "The remaining notes are on the crystal's structure and ground state.", "The crystal lies 40 meV per atom above another structure of this formula, one from the Materials Project in space group P-1."]}, "run_times": {"this_property": ["r²SCAN+SOC single point with band energies (6 atoms, 4×4×4 k-mesh, with a search for the band edges over many further k-points): 6 s on 16 vCPUs (AMD EPYC)."]}}